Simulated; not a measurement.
{"material": "amorphous SiO₂/largely crystalline HfO₂ with an oxide layer of 50% Lu and 50% Mg", "family": "dipole layers between amorphous silica and largely crystalline hafnia", "design": {"dopant": "Mg", "codopant": "Lu", "share": 50}, "added_cations_1e14_per_cm2": {"Lu": 3.63, "Mg": 3.63}, "method": "Learned potentials made this structure. NEP89 quenched the two films, and PET-MAD relaxed them, and then, with every mass set to 25 u, melted the middle of the stack at 5000 K, held it at 3200 K for 4.5 ps, cooled it to 1400 K in 9 ps and then to 100 K, and relaxed it. r²SCAN at 500 eV (PAW, Γ point, dipole correction) then relaxed it for up to 12 steps, towards 0.12 eV/Å. Atoms tagged 0 stayed where the potentials put them, and those tagged 2 moved as one body. The undoped stacks' and crystalline oxides' values were calculated beforehand in the DFT code, with the same PAW files. A threshold shift is the vacuum step of a blank, which is the same stack with a layer of HfO₂, less this stack's.", "check_against_measurements": "This method missed its check: for six elements, differences between mean shifts were 0.32 V off, where 0.25 was allowed and predicting no change gives 0.44. That supports a large change's direction, and not its size. The other quantities are unchecked. No measured shift was compared for Lu.", "limits": "There is no silicon channel, gate metal or fixed charge, and the layer was put at the interface by hand. The potentials have no explicit long-range electrostatics. PET-MAD's energies favour large dipoles more than r²SCAN's do, so it probably exaggerates differences between layers. The slab's free faces can set its gap. The melt's height is fixed by an assumed volume for each oxide, which the added thickness mostly repeats.", "note": "This is one small glass. Its step scatters from glass to glass by 0.6 to 1.2 V, depending on the layer, so only the mean of many is a prediction. A state's shares are as the DFT code divides it among the atoms, and another division would give other shares.", "zero_of_the_shifts": "The blank only adds HfO₂ to HfO₂, which should shift nothing, yet its vacuum step lies 0.26 ± 0.05 V from that of the stack with no layer, for an unknown cause. So the zero of these shifts is unsure by about that much, and those from the blank were mostly more negative than the measured ones.", "threshold_shift_of_all_cells_V": {"mean": -0.289, "standard_error": 0.077, "cells": 128, "mean_from_the_stack_with_no_layer": -0.025}, "r2SCAN": {"vacuum_step_hafnia_less_silica_eV": -0.856, "slab_gap_eV": 3.985, "highest_filled_state_shares": {"Si": 0.0, "O": 0.96, "Hf": 0.04, "Mg": 0.0, "Lu": 0.0}, "lowest_empty_state_shares": {"Si": 0.0, "O": 0.42, "Hf": 0.57, "Mg": 0.0, "Lu": 0.0}, "threshold_shift_V": -0.749, "largest_force_left_eV_per_angstrom": 0.066, "dopants": {"Lu": {"effective_coordination_number": 5.48, "oxygen_bond_angstrom": 2.217, "share_of_its_oxygens_on_Si": 0.65, "share_of_its_oxygens_on_Hf": 0.52}, "Mg": {"effective_coordination_number": 4.1, "oxygen_bond_angstrom": 2.006, "share_of_its_oxygens_on_Si": 0.73, "share_of_its_oxygens_on_Hf": 0.47}}, "Si_O_Si_bridges": 38, "oxygens_on_one_Si": 20, "O_O_bonds": 0}, "structure_from_the_learned_potentials": {"cell_angstrom": [10.5, 10.5, 29.0], "elements": "Si Si O O Si O O Si O Si Si Si O O O O Si Si O O O O Si O O O O O Si O Si O O O O O Si O Si O Si O O O O O O O O O Si O Si Si Si Si O Si O O O O O Si Si O O O O O O Si O Hf O Hf O O O O O O O O O Hf O Hf Hf O O O O O O Hf Hf O Hf Hf O O O O O O Hf Hf O Hf Hf Hf O O Hf O Hf O O Hf O Hf O O Hf Hf O Hf O O O O O O Hf O O O O Hf O Hf O O O O Mg Mg O O Lu O Lu O Lu O O O Mg O Lu Mg", "tags": "011000010001101000101101010110100101011010111000000101110001111011010101222121111121211212211212111121122221112122212222222212112221112211221111111111111111111111", "positions_angstrom": [[4.136, 7.156, 6.621], [4.327, 8.565, 11.89], [8.882, 4.856, 11.109], [8.192, 3.64, 8.939], [0.783, 10.255, 6.273], [3.46, 0.611, 9.305], [5.888, 6.121, 8.839], [0.277, 9.743, 13.197], [10.328, 5.417, 8.218], [1.398, 2.364, 6.766], [1.23, 7.497, 6.192], [5.94, 6.792, 15.53], [8.368, 9.469, 11.59], [1.045, 3.868, 6.342], [3.222, 1.266, 12.04], [9.166, 0.664, 9.138], [3.33, 0.616, 7.697], [4.938, 7.411, 9.236], [8.99, 4.927, 13.786], [4.761, 0.127, 7.158], [4.279, 0.35, 14.534], [3.161, 9.383, 11.134], [5.347, 4.935, 7.817], [10.385, 0.767, 12.787], [4.253, 4.158, 8.726], [3.668, 7.759, 13.16], [7.31, 9.97, 7.374], [1.018, 6.102, 10.242], [9.373, 8.254, 11.276], [4.71, 5.647, 6.502], [8.661, 3.399, 10.465], [0.608, 2.029, 8.147], [0.932, 1.259, 5.637], [1.164, 0.55, 10.348], [3.703, 7.352, 8.18], [2.206, 3.489, 10.142], [5.804, 9.42, 7.442], [6.717, 5.225, 12.514], [8.302, 5.533, 12.462], [8.168, 1.87, 6.992], [0.077, 1.43, 9.537], [9.794, 10.191, 6.869], [10.164, 2.833, 14.86], [5.678, 9.186, 12.39], [1.692, 9.609, 14.005], [0.265, 6.257, 5.748], [1.03, 7.616, 7.821], [5.348, 8.243, 6.374], [2.071, 10.156, 7.291], [5.714, 8.797, 8.946], [7.937, 3.423, 7.366], [10.106, 2.631, 10.508], [8.584, 0.428, 7.616], [2.745, 0.389, 10.739], [3.765, 4.016, 10.258], [1.597, 4.808, 11.032], [6.418, 3.913, 7.189], [10.377, 4.962, 6.655], [2.784, 7.264, 5.764], [4.718, 7.327, 10.842], [0.297, 8.681, 11.941], [4.898, 3.629, 11.287], [7.742, 2.478, 11.428], [0.256, 6.779, 8.986], [3.671, 1.611, 13.622], [8.61, 7.126, 12.264], [2.973, 2.084, 7.068], [9.633, 7.724, 9.742], [0.846, 8.879, 5.422], [3.179, 5.359, 11.135], [8.918, 4.305, 6.411], [8.884, 3.812, 14.966], [3.402, 0.401, 23.514], [10.022, 7.398, 22.051], [5.888, 2.149, 21.751], [3.795, 8.11, 19.069], [5.885, 5.648, 21.758], [1.788, 7.735, 18.936], [7.703, 0.627, 16.421], [3.725, 6.34, 18.212], [9.566, 7.816, 19.921], [8.084, 5.572, 18.689], [0.636, 9.147, 21.758], [7.437, 3.062, 14.783], [0.634, 5.649, 21.764], [8.372, 6.712, 17.015], [7.88, 8.418, 17.901], [2.109, 2.149, 23.143], [3.533, 8.957, 14.89], [8.65, 3.897, 23.519], [8.611, 2.154, 21.555], [4.093, 9.194, 17.542], [7.309, 0.013, 19.436], [3.364, 2.156, 21.559], [4.656, 0.54, 19.826], [10.021, 3.898, 22.048], [1.017, 1.975, 19.528], [2.439, 2.375, 18.226], [9.113, 3.927, 18.404], [3.462, 0.608, 17.948], [5.886, 9.148, 21.755], [2.142, 0.224, 16.445], [10.201, 9.797, 17.696], [3.362, 9.146, 21.562], [3.4, 3.898, 23.517], [8.608, 5.648, 21.562], [2.108, 5.647, 23.147], [0.477, 9.151, 19.409], [1.432, 4.548, 16.834], [7.501, 8.562, 19.799], [2.107, 9.147, 23.146], [8.689, 0.61, 18.064], [8.65, 0.401, 23.509], [8.649, 7.398, 23.521], [7.356, 9.147, 23.143], [5.621, 7.512, 19.828], [10.024, 0.399, 22.042], [6.209, 3.897, 23.568], [3.359, 5.648, 21.561], [7.358, 2.149, 23.139], [3.399, 7.398, 23.516], [4.774, 0.399, 22.044], [6.211, 0.4, 23.569], [0.959, 3.897, 23.575], [1.843, 6.343, 17.288], [7.356, 5.647, 23.146], [6.233, 6.284, 17.038], [5.918, 2.009, 19.294], [0.961, 0.399, 23.569], [0.959, 7.4, 23.578], [6.208, 7.399, 23.571], [5.202, 1.646, 17.383], [10.061, 0.494, 19.956], [10.269, 2.1, 17.825], [4.771, 3.898, 22.043], [8.61, 9.144, 21.56], [2.032, 0.054, 19.392], [7.548, 7.062, 15.094], [0.636, 2.15, 21.755], [4.771, 7.396, 22.045], [5.014, 5.788, 14.712], [6.349, 1.42, 15.216], [7.798, 2.498, 18.614], [10.459, 3.747, 19.869], [5.006, 2.532, 13.789], [5.426, 8.338, 15.229], [0.7, 2.576, 13.15], [5.611, 5.585, 18.805], [9.667, 9.202, 14.304], [8.927, 4.573, 16.428], [4.661, 5.708, 12.682], [0.968, 4.325, 12.374], [7.404, 8.854, 13.611], [2.356, 2.284, 14.267], [0.565, 9.041, 15.937], [10.404, 7.104, 16.894], [7.226, 0.489, 13.747], [5.301, 3.817, 19.738], [8.459, 0.819, 12.197], [2.326, 7.681, 15.877], [1.374, 2.526, 16.231], [6.322, 3.201, 12.526]]}, "structure_after_r2SCAN": {"cell_angstrom": [10.5, 10.5, 29.0], "elements": "Si Si O O Si O O Si O Si Si Si O O O O Si Si O O O O Si O O O O O Si O Si O O O O O Si O Si O Si O O O O O O O O O Si O Si Si Si Si O Si O O O O O Si Si O O O O O O Si O Hf O Hf O O O O O O O O O Hf O Hf Hf O O O O O O Hf Hf O Hf Hf O O O O O O Hf Hf O Hf Hf Hf O O Hf O Hf O O Hf O Hf O O Hf Hf O Hf O O O O O O Hf O O O O Hf O Hf O O O O Mg Mg O O Lu O Lu O Lu O O O Mg O Lu Mg", "tags": "011000010001101000101101010110100101011010111000000101110001111011010101222121111121211212211212111121122221112122212222222212112221112211221111111111111111111111", "positions_angstrom": [[4.136, 7.156, 6.621], [4.189, 8.538, 11.867], [8.838, 4.91, 11.042], [8.192, 3.64, 8.939], [0.783, 10.255, 6.273], [3.46, 0.611, 9.305], [5.888, 6.121, 8.839], [0.148, 9.749, 13.048], [10.328, 5.417, 8.218], [1.398, 2.364, 6.766], [1.23, 7.497, 6.192], [5.745, 6.775, 15.441], [8.213, 9.477, 11.432], [1.045, 3.868, 6.342], [3.142, 1.249, 11.982], [9.166, 0.664, 9.138], [3.33, 0.616, 7.697], [4.938, 7.411, 9.236], [8.891, 4.965, 13.674], [4.761, 0.127, 7.158], [4.139, 0.368, 14.465], [3.034, 9.338, 11.082], [5.347, 4.935, 7.817], [10.243, 0.762, 12.638], [4.253, 4.158, 8.726], [3.548, 7.741, 13.13], [7.31, 9.97, 7.374], [1.0, 6.14, 10.255], [9.234, 8.272, 11.15], [4.71, 5.647, 6.502], [8.644, 3.428, 10.459], [0.608, 2.029, 8.147], [0.932, 1.259, 5.637], [1.127, 0.538, 10.304], [3.703, 7.352, 8.18], [2.149, 3.493, 10.087], [5.804, 9.42, 7.442], [6.617, 5.264, 12.422], [8.194, 5.581, 12.365], [8.168, 1.87, 6.992], [0.055, 1.448, 9.531], [9.794, 10.191, 6.869], [9.952, 2.796, 14.679], [5.538, 9.195, 12.316], [1.542, 9.59, 13.868], [0.265, 6.257, 5.748], [1.03, 7.616, 7.821], [5.348, 8.243, 6.374], [2.071, 10.156, 7.291], [5.714, 8.797, 8.946], [7.937, 3.423, 7.366], [10.092, 2.66, 10.504], [8.584, 0.428, 7.616], [2.691, 0.358, 10.698], [3.722, 3.979, 10.23], [1.561, 4.81, 10.995], [6.418, 3.913, 7.189], [10.377, 4.962, 6.655], [2.784, 7.264, 5.764], [4.64, 7.316, 10.818], [0.16, 8.692, 11.799], [4.844, 3.563, 11.248], [7.708, 2.534, 11.417], [0.256, 6.779, 8.986], [3.514, 1.621, 13.554], [8.475, 7.172, 12.173], [2.973, 2.084, 7.068], [9.551, 7.69, 9.649], [0.846, 8.879, 5.422], [3.142, 5.333, 11.08], [8.918, 4.305, 6.411], [8.689, 3.793, 14.778], [3.058, 0.314, 23.301], [9.678, 7.312, 21.838], [5.544, 2.063, 21.538], [3.531, 8.052, 18.8], [5.542, 5.562, 21.545], [1.529, 7.657, 18.748], [7.48, 0.595, 16.24], [3.46, 6.283, 17.973], [9.269, 7.766, 19.704], [7.943, 5.513, 18.528], [0.293, 9.06, 21.545], [7.248, 3.06, 14.514], [0.291, 5.563, 21.551], [8.164, 6.656, 16.89], [7.605, 8.391, 17.709], [1.765, 2.063, 22.93], [3.339, 8.982, 14.919], [8.307, 3.811, 23.306], [8.268, 2.068, 21.342], [3.825, 9.14, 17.25], [7.032, -0.03, 19.255], [3.02, 2.069, 21.346], [4.382, 0.446, 19.606], [9.678, 3.812, 21.834], [0.764, 1.891, 19.356], [2.193, 2.31, 18.044], [8.9, 3.848, 18.186], [3.236, 0.583, 17.778], [5.543, 9.061, 21.542], [1.919, 0.135, 16.259], [9.948, 9.722, 17.513], [3.019, 9.06, 21.349], [3.056, 3.812, 23.304], [8.265, 5.561, 21.349], [1.764, 5.561, 22.934], [0.21, 9.071, 19.224], [1.036, 4.465, 16.754], [7.189, 8.51, 19.59], [1.764, 9.061, 22.933], [8.442, 0.54, 17.885], [8.307, 0.315, 23.296], [8.305, 7.312, 23.308], [7.013, 9.06, 22.93], [5.312, 7.449, 19.612], [9.681, 0.312, 21.829], [5.866, 3.811, 23.355], [3.015, 5.561, 21.348], [7.015, 2.063, 22.926], [3.055, 7.311, 23.302], [4.431, 0.313, 21.831], [5.868, 0.314, 23.355], [0.615, 3.81, 23.361], [1.552, 6.266, 17.102], [7.013, 5.561, 22.932], [6.025, 6.247, 16.942], [5.7, 1.934, 19.135], [0.618, 0.313, 23.356], [0.615, 7.314, 23.365], [5.865, 7.313, 23.358], [4.977, 1.6, 17.23], [9.787, 0.416, 19.758], [10.032, 1.998, 17.636], [4.427, 3.812, 21.83], [8.267, 9.058, 21.347], [1.766, -0.02, 19.169], [7.341, 7.022, 14.971], [0.293, 2.064, 21.542], [4.428, 7.31, 21.832], [4.825, 5.732, 14.666], [6.14, 1.409, 15.052], [7.551, 2.448, 18.414], [10.198, 3.648, 19.683], [4.81, 2.585, 13.726], [5.241, 8.313, 15.137], [0.546, 2.567, 12.989], [5.278, 5.494, 18.625], [9.493, 9.221, 14.126], [8.655, 4.515, 16.244], [4.562, 5.708, 12.639], [0.935, 4.338, 12.338], [7.256, 8.842, 13.506], [2.166, 2.252, 14.163], [0.346, 8.99, 15.767], [10.161, 7.074, 16.723], [7.034, 0.485, 13.602], [5.017, 3.728, 19.548], [8.306, 0.803, 12.093], [2.077, 7.605, 15.712], [1.116, 2.451, 16.075], [6.255, 3.21, 12.531]]}, "run_times": ["melt and quench of 2 cells with the learned potential PET-MAD, 64 runs (162 atoms): 2,270 to 4,951 s each on 4 vCPUs (AMD EPYC, Intel Xeon).", "r²SCAN relaxation, 128 runs (162 atoms): 87 to 965 s each on 16 vCPUs (AMD EPYC, Intel Xeon).", "HSE06 single point, 4 runs (162 atoms): 624 to 1,263 s each on 16 vCPUs (AMD EPYC, Intel Xeon)."]}